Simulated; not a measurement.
{"formula": "Ag3Co(NH3)2(CN)6", "space_group": "C2/c", "property": "electric field gradients and quadrupole couplings", "method": {"name": "r²SCAN+rVV10", "program": "dft", "known_error": "In our tests on 74 crystals, 83 quadrupole couplings of various elements lay typically 10% from the measured ones, and within 25% four times in five, though small ones can be far off."}, "notes": ["The gradients are for atoms at rest. Vzz is the tensor's principal value of largest size. A coupling is the size of eQVzz/h, for the isotope's tabulated quadrupole moment Q (Stone, IAEA, INDC(NDS)-0833, 2021). A site's number counts its element's sites in the structure's order.", "Our tests had no ²H, and no ¹⁴N in a molecule. Where water or a CH₃, NH₃ or NH₄ group turns, a measured coupling is an average, and can be far smaller.", "The remaining notes are on the crystal's structure and ground state.", "The gap in r²SCAN+rVV10 is typically 20 to 30% too narrow, by our tests.", "r²SCAN puts the magnetic metals Cr, Fe and Co too low in energy beside many of their compounds, so this crystal's energy above the hull may be too high."], "caution": "Some of these results are doubtful; see the notes after them.", "values": {"sites": {"Ag1": {"Vzz_1e21_V_per_m2": -25.3, "asymmetry": 0.09}, "Ag2": {"Vzz_1e21_V_per_m2": 17.1, "asymmetry": 0.83}, "Co": {"Vzz_1e21_V_per_m2": -0.93, "asymmetry": 0.17, "Vzz_axis": "towards a neighbouring C", "isotope": "59Co", "quadrupole_coupling_size_MHz": 9.4, "highest_NQR_line_MHz": 2.01}, "C1": {"Vzz_1e21_V_per_m2": -5.37, "asymmetry": 0.06}, "C2": {"Vzz_1e21_V_per_m2": -5.33, "asymmetry": 0.03}, "C3": {"Vzz_1e21_V_per_m2": -5.46, "asymmetry": 0.04}, "N1": {"Vzz_1e21_V_per_m2": -6.7, "asymmetry": 0.05, "isotope": "14N", "quadrupole_coupling_size_MHz": 3.31, "highest_NQR_line_MHz": 2.53}, "N2": {"Vzz_1e21_V_per_m2": -4.66, "asymmetry": 0.03, "isotope": "14N", "quadrupole_coupling_size_MHz": 2.3, "highest_NQR_line_MHz": 1.74}, "N3": {"Vzz_1e21_V_per_m2": -4.95, "asymmetry": 0.01, "isotope": "14N", "quadrupole_coupling_size_MHz": 2.45, "highest_NQR_line_MHz": 1.84}, "N4": {"Vzz_1e21_V_per_m2": -4.52, "asymmetry": 0.16, "isotope": "14N", "quadrupole_coupling_size_MHz": 2.23, "highest_NQR_line_MHz": 1.77}, "H1": {"Vzz_1e21_V_per_m2": 3.6, "asymmetry": 0.07, "isotope": "2H", "quadrupole_coupling_size_MHz": 0.249, "highest_NQR_line_MHz": 0.191}, "H2": {"Vzz_1e21_V_per_m2": 3.34, "asymmetry": 0.08, "isotope": "2H", "quadrupole_coupling_size_MHz": 0.231, "highest_NQR_line_MHz": 0.178}, "H3": {"Vzz_1e21_V_per_m2": 3.5, "asymmetry": 0.07, "isotope": "2H", "quadrupole_coupling_size_MHz": 0.242, "highest_NQR_line_MHz": 0.186}}}, "structure": {"cell": {"a": 7.092, "b": 13.251, "c": 14.508, "beta": 102.9}, "sites": [["Ag", "4e", 0, 0.0668, 0.25], ["Ag", "8f", 0.1979, 0.4248, 0.3063], ["Co", "4c", 0.25, 0.25, 0], ["C", "8f", -0.0085, 0.2163, 0.9519], ["C", "8f", 0.1962, 0.3129, 0.1063], ["C", "8f", 0.2128, 0.3713, 0.9339], ["N", "8f", 0.1675, 0.1935, 0.5814], ["N", "8f", 0.1743, 0.3537, 0.1739], ["N", "8f", 0.1907, 0.4468, 0.8923], ["N", "8f", 0.1961, 0.0753, 0.384], ["H", "8f", 0.155, 0.0324, 0.4341], ["H", "8f", 0.2893, 0.3525, 0.5911], ["H", "8f", 0.1696, 0.4488, 0.6199]], "relaxed_in": "r²SCAN+rVV10", "starting_structure": "a measured one from the Crystallography Open Database"}, "ground_state": {"method": "r²SCAN+rVV10", "program": "dft", "energy_above_hull_meV_per_atom": 259, "magnetic_order": "none"}, "notes_on_the_results": {"notes": ["By Löwdin's projections, Co's d orbitals hold 7.61 electrons, and dxy + dx²−y² − (dxz + dyz)/2 − dz² is −0.02, with z along the axis of Vzz. These counts move charge from anions to cations, so they compare only between sites with like neighbours, and to about 0.03 electron. A positive imbalance makes Vzz more positive, but uneven p orbitals, which aren't counted, often outweigh it.", "Where the asymmetry is near 1, Vzz's sign and axis say little.", "The remaining notes are on the crystal's structure and ground state.", "Its volume ends 7% smaller and its cell's a ends 8% shorter than in the measured structure from which it began."]}, "run_times": {"this_property": ["r²SCAN+rVV10 single point with electric field gradients (48 atoms, 75 k-points): 34 s on 16 vCPUs (AMD EPYC).", "r²SCAN+rVV10 single point (48 atoms, 75 k-points): 45 s on 16 vCPUs (AMD EPYC).", "Together these used 21 vCPU-minutes."]}}